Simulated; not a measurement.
{"formula": "Li2NbO3", "space_group": "C2/m", "property": "elastic stiffness", "method": {"name": "r²SCAN, from the stresses under strains of about 1% with the atoms relaxed, at 0 K", "program": "dft", "known_error": "In our tests of r²SCAN on semiconductors and insulators without moments, the bulk modulus was typically 6% from the measured one (167 crystals), and the shear modulus 4%, mostly too high (57)."}, "notes": ["The constants are the independent ones, in Voigt's notation, with x along a and y in the plane of a and b.", "The first three moduli are a polycrystal's, as Hill's means of Reuss's and Voigt's bounds, and they give the sound speeds and the Debye temperature. The hydrostatic bulk modulus is a single crystal's, in the limit of zero pressure. The minimum conductivity is Cahill's estimate of what vibrations alone would carry in the same solid fully disordered, at high temperature, and isn't the crystal's.", "An elastically stable crystal can still have unstable vibrations."], "structure": {"cell": {"a": 5.215, "b": 8.829, "c": 5.223, "beta": 107.83}, "sites": [["Li", "2a", 0, 0, 0], ["Li", "2d", 0, 0.5, 0.5], ["Li", "4g", 0, 0.3435, 0], ["Nb", "4h", 0, 0.1494, 0.5], ["O", "4i", 0.2538, 0, 0.7631], ["O", "8j", 0.237, 0.1733, 0.2733]], "relaxed_in": "r²SCAN", "starting_structure": "a calculated one from the Open Quantum Materials Database"}, "values": {"bulk_modulus_GPa": 116, "shear_modulus_GPa": 71.2, "young_modulus_GPa": 177, "poisson_ratio": 0.24, "elastically_stable": true, "elastic_constants_GPa": {"C11": 273, "C12": 96.7, "C13": 25.2, "C22": 270, "C23": 36.9, "C33": 211, "C44": 49.0, "C55": 47.5, "C66": 103, "C15": 33.5, "C25": -13.3, "C35": 4.8, "C46": -18.6}, "density_g_per_cm3": 4.49, "hydrostatic_bulk_modulus_GPa": 112, "bulk_modulus_bounds_GPa": [112, 119], "shear_modulus_bounds_GPa": [62.8, 79.6], "universal_anisotropy_index": 1.4, "bulk_over_shear_modulus": 1.62, "young_moduli_along_x_y_z_GPa": [207, 217, 205], "linear_compressibilities_along_x_y_z_per_TPa": [2.78, 2.06, 4.08], "longitudinal_sound_speed_km_per_s": 6.85, "transverse_sound_speed_km_per_s": 3.98, "mean_sound_speed_km_per_s": 4.42, "debye_temperature_K": 620, "minimum_lattice_thermal_conductivity_W_per_m_K": 1.8}, "ground_state": {"method": "r²SCAN", "program": "dft", "energy_above_hull_meV_per_atom": 76, "magnetic_order": "none"}, "notes_on_the_results": {"notes": ["The remaining notes are on the crystal's structure and ground state.", "At its size, the gap in r²SCAN is typically 20 to 40% too narrow, by our tests, and can be under half the real one."]}, "run_times": {"this_property": ["r²SCAN relaxation in a fixed cell for the elastic constants, 9 runs (12 atoms, 8×8×8 k-mesh): from 11 s (2 steps) to 43 s (8 steps) on 16 vCPUs (AMD EPYC), summing to 3.7 min."]}}